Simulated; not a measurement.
{"material": "amorphous SiO₂/largely crystalline HfO₂ with an oxide layer of 50% Ca and 50% Sn", "family": "dipole layers between amorphous silica and largely crystalline hafnia", "design": {"dopant": "Sn", "codopant": "Ca", "share": 50}, "added_cations_1e14_per_cm2": {"Ca": 3.63, "Sn": 3.63}, "method": "Learned potentials made this structure. NEP89 quenched the two films, and PET-MAD relaxed them, and then, with every mass set to 25 u, melted the middle of the stack at 5000 K, held it at 3200 K for 4.5 ps, cooled it to 1400 K in 9 ps and then to 100 K, and relaxed it. r²SCAN at 500 eV (PAW, Γ point, dipole correction) then relaxed it for up to 12 steps, towards 0.12 eV/Å. Atoms tagged 0 stayed where the potentials put them, and those tagged 2 moved as one body. The undoped stacks' and crystalline oxides' values were calculated beforehand in the DFT code, with the same PAW files. A threshold shift is the vacuum step of a blank, which is the same stack with a layer of HfO₂, less this stack's.", "check_against_measurements": "This method missed its check: for six elements, differences between mean shifts were 0.32 V off, where 0.25 was allowed and predicting no change gives 0.44. That supports a large change's direction, and not its size. The other quantities are unchecked. No measured shift was compared for Ca. No measured shift was compared for Sn.", "limits": "There is no silicon channel, gate metal or fixed charge, and the layer was put at the interface by hand. The potentials have no explicit long-range electrostatics. PET-MAD's energies favour large dipoles more than r²SCAN's do, so it probably exaggerates differences between layers. The slab's free faces can set its gap. The melt's height is fixed by an assumed volume for each oxide, which the added thickness mostly repeats.", "note": "This is one small glass. Its step scatters from glass to glass by 0.6 to 1.2 V, depending on the layer, so only the mean of many is a prediction. A state's shares are as the DFT code divides it among the atoms, and another division would give other shares.", "zero_of_the_shifts": "The blank only adds HfO₂ to HfO₂, which should shift nothing, yet its vacuum step lies 0.26 ± 0.05 V from that of the stack with no layer, for an unknown cause. So the zero of these shifts is unsure by about that much, and those from the blank were mostly more negative than the measured ones.", "threshold_shift_of_all_cells_V": {"mean": -0.522, "standard_error": 0.074, "cells": 123, "mean_from_the_stack_with_no_layer": -0.273}, "r2SCAN": {"vacuum_step_hafnia_less_silica_eV": -1.348, "slab_gap_eV": 3.378, "highest_filled_state_shares": {"O": 0.95, "Si": 0.0, "Hf": 0.03, "Ca": 0.01, "Sn": 0.01}, "lowest_empty_state_shares": {"O": 0.58, "Si": 0.03, "Hf": 0.04, "Ca": 0.02, "Sn": 0.33}, "threshold_shift_V": -0.074, "largest_force_left_eV_per_angstrom": 0.101, "dopants": {"Ca": {"effective_coordination_number": 5.29, "oxygen_bond_angstrom": 2.397, "share_of_its_oxygens_on_Si": 0.21, "share_of_its_oxygens_on_Hf": 0.79}, "Sn": {"effective_coordination_number": 5.06, "oxygen_bond_angstrom": 2.034, "share_of_its_oxygens_on_Si": 0.38, "share_of_its_oxygens_on_Hf": 0.5}}, "Si_O_Si_bridges": 44, "oxygens_on_one_Si": 8, "O_O_bonds": 0}, "structure_from_the_learned_potentials": {"cell_angstrom": [10.5, 10.5, 29.0], "elements": "O O Si O O O O O O Si Si O Si Si Si O O O Si O O O Si O O O Si Si O O Si O O O Si O Si O O Si O O O O O Si O Si O Si Si O O Si Si Si O O O O O Si O O O O Si Si O O O O Hf Hf O Hf O O Hf O Hf O O Hf Hf O Hf O Hf O O O O O O Hf O O O O O Hf O Hf O O Hf Hf O O Hf O O O O O O O O O Hf O O O O Hf O O Hf Hf Hf O O Hf O Hf Hf O O O O O Hf O O O Ca O Sn Sn O O O O O Sn Sn O O Ca O Ca O Ca", "tags": "10000100011111010100010000011110100100011101110110011100100100010010101011121212111122212122221111112211112121212221212212112212111122222222112211111111111111111111", "positions_angstrom": [[5.317, 3.909, 10.168], [2.27, 1.735, 8.405], [4.449, 5.534, 6.207], [8.019, 7.15, 5.214], [8.524, 3.012, 6.439], [0.667, 5.251, 10.529], [5.318, 6.712, 5.466], [0.569, 9.319, 8.654], [6.514, 10.289, 7.705], [2.873, 0.752, 9.581], [1.993, 9.086, 11.309], [5.514, 8.57, 9.455], [1.109, 2.622, 12.631], [1.342, 10.272, 13.975], [6.81, 8.898, 8.522], [10.144, 2.69, 13.245], [5.598, 1.404, 5.842], [8.312, 9.046, 9.167], [6.651, 0.181, 6.106], [6.735, 7.722, 7.412], [9.37, 0.597, 7.858], [3.544, 3.142, 11.848], [8.494, 4.187, 7.552], [1.124, 5.967, 8.33], [9.398, 8.479, 6.905], [2.342, 7.92, 7.183], [1.857, 1.486, 6.817], [10.184, 3.932, 10.259], [4.231, 1.374, 10.172], [3.364, 5.696, 15.703], [8.161, 4.479, 12.684], [7.057, 4.287, 8.252], [4.11, 5.501, 12.973], [2.818, 5.676, 6.113], [5.484, 4.293, 8.596], [1.913, 3.875, 13.483], [4.62, 2.615, 6.339], [8.17, 0.663, 5.67], [8.886, 5.684, 7.135], [4.415, 7.713, 10.325], [10.286, 10.416, 14.423], [5.438, 6.808, 11.152], [1.88, 10.378, 6.585], [3.582, 8.715, 11.296], [0.707, 2.818, 11.018], [1.592, 6.429, 9.843], [4.791, 5.529, 7.802], [3.531, 4.028, 13.196], [5.933, 2.071, 12.128], [1.972, 9.331, 7.818], [1.638, 6.504, 6.863], [8.847, 4.12, 11.227], [1.804, 1.268, 13.314], [5.53, 6.256, 12.647], [9.27, 1.555, 6.535], [6.573, 7.714, 5.792], [1.192, 7.831, 10.595], [0.367, 1.914, 6.258], [4.869, 4.063, 5.607], [7.769, 3.282, 13.812], [4.868, 2.918, 7.941], [9.285, 6.987, 6.253], [3.149, 9.836, 8.81], [6.693, 5.147, 12.524], [9.59, 3.572, 8.58], [6.321, 9.27, 5.32], [4.855, 2.592, 11.05], [9.541, 9.507, 8.161], [1.873, 0.138, 10.735], [3.066, 2.214, 6.02], [3.242, 6.644, 9.776], [0.346, 6.641, 5.862], [3.212, 1.914, 18.626], [8.477, 4.582, 19.62], [2.638, 8.717, 18.779], [3.071, 0.796, 22.248], [4.598, 0.64, 17.775], [8.321, 9.887, 21.77], [6.428, 1.577, 18.074], [6.569, 7.482, 23.783], [9.833, 1.787, 18.438], [9.631, 3.804, 15.939], [7.999, 2.858, 18.687], [8.637, 5.488, 15.539], [10.07, 6.043, 22.26], [3.067, 4.669, 23.733], [8.324, 3.378, 23.356], [6.01, 2.517, 16.203], [4.822, 8.63, 23.354], [4.944, 5.677, 17.992], [1.322, 7.159, 21.967], [4.819, 1.914, 21.963], [4.821, 7.161, 21.965], [3.068, 9.92, 23.716], [10.072, 8.593, 19.693], [8.145, 9.516, 19.559], [4.449, 3.276, 14.347], [5.478, 8.268, 16.675], [6.64, 0.491, 19.943], [3.183, 3.129, 16.894], [10.069, 7.481, 23.782], [3.071, 6.042, 22.26], [5.205, 2.928, 18.94], [1.401, 4.934, 19.676], [8.421, 5.788, 18.011], [10.052, 1.216, 16.514], [6.57, 6.046, 22.257], [4.748, 4.494, 16.272], [10.074, 2.229, 23.776], [2.861, 3.528, 19.722], [8.321, 8.633, 23.355], [10.141, 6.575, 16.098], [8.326, 4.638, 21.777], [1.325, 1.913, 21.958], [1.316, 9.885, 21.769], [9.882, 0.624, 20.049], [6.573, 9.925, 23.726], [3.027, 0.553, 20.172], [4.826, 9.886, 21.77], [10.075, 4.671, 23.734], [1.278, 9.854, 19.52], [3.071, 2.226, 23.783], [6.625, 5.437, 20.055], [10.056, 5.912, 20.103], [4.816, 4.635, 21.777], [4.82, 3.378, 23.358], [6.566, 8.2, 19.478], [6.571, 4.672, 23.728], [4.68, 4.702, 19.722], [6.615, 7.007, 17.827], [10.101, 7.201, 18.115], [0.371, 8.946, 17.227], [8.319, 7.162, 21.965], [10.073, 0.794, 22.25], [6.571, 2.232, 23.779], [1.321, 8.629, 23.354], [6.571, 0.796, 22.251], [3.073, 7.479, 23.786], [10.07, 9.923, 23.725], [8.322, 1.913, 21.963], [1.356, 1.097, 18.344], [3.124, 5.97, 20.193], [1.323, 3.378, 23.356], [1.321, 4.634, 21.775], [8.185, 0.303, 17.881], [9.02, 5.495, 13.594], [1.355, 4.772, 15.987], [10.42, 3.562, 19.168], [9.328, 2.098, 14.875], [9.316, 9.734, 16.169], [8.332, 8.293, 17.717], [8.096, 8.546, 15.102], [6.636, 5.591, 16.037], [2.355, 9.896, 15.168], [7.808, 0.848, 14.892], [6.185, 8.916, 14.913], [6.252, 1.942, 14.145], [1.312, 6.004, 18.004], [5.735, 7.453, 13.692], [2.684, 7.992, 16.642], [1.425, 9.154, 12.803], [4.662, 9.46, 19.55], [5.269, 0.131, 14.439], [3.607, 1.195, 15.572]]}, "structure_after_r2SCAN": {"cell_angstrom": [10.5, 10.5, 29.0], "elements": "O O Si O O O O O O Si Si O Si Si Si O O O Si O O O Si O O O Si Si O O Si O O O Si O Si O O Si O O O O O Si O Si O Si Si O O Si Si Si O O O O O Si O O O O Si Si O O O O Hf Hf O Hf O O Hf O Hf O O Hf Hf O Hf O Hf O O O O O O Hf O O O O O Hf O Hf O O Hf Hf O O Hf O O O O O O O O O Hf O O O O Hf O O Hf Hf Hf O O Hf O Hf Hf O O O O O Hf O O O Ca O Sn Sn O O O O O Sn Sn O O Ca O Ca O Ca", "tags": "10000100011111010100010000011110100100011101110110011100100100010010101011121212111122212122221111112211112121212221212212112212111122222222112211111111111111111111", "positions_angstrom": [[5.29, 3.929, 10.16], [2.27, 1.735, 8.405], [4.449, 5.534, 6.207], [8.019, 7.15, 5.214], [8.524, 3.012, 6.439], [0.6, 5.264, 10.516], [5.318, 6.712, 5.466], [0.569, 9.319, 8.654], [6.514, 10.289, 7.705], [2.862, 0.748, 9.573], [1.951, 9.097, 11.299], [5.478, 8.628, 9.419], [0.924, 2.677, 12.564], [1.097, 10.334, 13.893], [6.81, 8.898, 8.522], [9.986, 2.846, 13.215], [5.598, 1.404, 5.842], [8.311, 9.044, 9.162], [6.651, 0.181, 6.106], [6.735, 7.722, 7.412], [9.37, 0.597, 7.858], [3.415, 3.151, 11.702], [8.494, 4.187, 7.552], [1.124, 5.967, 8.33], [9.398, 8.479, 6.905], [2.342, 7.92, 7.183], [1.857, 1.486, 6.817], [10.089, 3.97, 10.23], [4.235, 1.354, 10.13], [3.016, 5.834, 15.459], [8.017, 4.551, 12.617], [7.057, 4.287, 8.252], [3.912, 5.566, 12.736], [2.818, 5.676, 6.113], [5.484, 4.293, 8.596], [1.743, 3.956, 13.297], [4.62, 2.615, 6.339], [8.17, 0.663, 5.67], [8.886, 5.684, 7.135], [4.37, 7.753, 10.26], [10.018, 10.472, 14.209], [5.419, 6.814, 11.014], [1.88, 10.378, 6.585], [3.54, 8.715, 11.282], [0.538, 2.803, 10.96], [1.551, 6.438, 9.844], [4.791, 5.529, 7.802], [3.349, 4.097, 13.006], [5.83, 2.108, 12.092], [1.972, 9.331, 7.818], [1.638, 6.504, 6.863], [8.725, 4.204, 11.163], [1.596, 1.334, 13.26], [5.362, 6.304, 12.526], [9.27, 1.555, 6.535], [6.573, 7.714, 5.792], [1.149, 7.834, 10.598], [0.367, 1.914, 6.258], [4.869, 4.063, 5.607], [7.574, 3.363, 13.755], [4.868, 2.918, 7.941], [9.285, 6.987, 6.253], [3.149, 9.836, 8.81], [6.537, 5.205, 12.511], [9.59, 3.572, 8.58], [6.321, 9.27, 5.32], [4.778, 2.609, 10.993], [9.541, 9.507, 8.161], [1.855, 0.15, 10.72], [3.066, 2.214, 6.02], [3.193, 6.677, 9.737], [0.346, 6.641, 5.862], [2.804, 2.132, 18.411], [8.081, 4.777, 19.443], [2.193, 8.945, 18.636], [2.638, 1.045, 22.047], [4.201, 0.833, 17.613], [7.888, 10.137, 21.568], [6.032, 1.766, 17.956], [6.137, 7.732, 23.582], [9.423, 2.02, 18.208], [9.295, 3.827, 15.967], [7.581, 3.058, 18.549], [8.252, 5.487, 15.475], [9.638, 6.293, 22.058], [2.634, 4.919, 23.532], [7.891, 3.628, 23.155], [5.73, 2.63, 16.057], [4.389, 8.88, 23.152], [4.486, 5.873, 17.792], [0.889, 7.409, 21.766], [4.387, 2.163, 21.762], [4.388, 7.411, 21.764], [2.636, 10.169, 23.515], [9.663, 8.85, 19.469], [7.745, 9.735, 19.368], [4.239, 3.397, 14.194], [5.07, 8.369, 16.541], [6.219, 0.709, 19.78], [2.807, 3.28, 16.65], [9.636, 7.731, 23.581], [2.638, 6.292, 22.058], [4.783, 3.148, 18.755], [0.975, 5.168, 19.47], [8.008, 5.934, 17.807], [9.748, 1.251, 16.347], [6.137, 6.295, 22.056], [4.382, 4.664, 16.085], [9.642, 2.478, 23.575], [2.426, 3.768, 19.471], [7.888, 8.883, 23.153], [9.702, 6.658, 15.938], [7.893, 4.887, 21.576], [0.892, 2.163, 21.756], [0.884, 10.134, 21.568], [9.46, 0.887, 19.844], [6.14, 10.175, 23.524], [2.614, 0.797, 19.981], [4.394, 10.136, 21.569], [9.643, 4.921, 23.533], [0.863, 10.112, 19.364], [2.638, 2.475, 23.582], [6.204, 5.708, 19.796], [9.634, 6.161, 19.893], [4.384, 4.885, 21.576], [4.388, 3.628, 23.157], [6.148, 8.43, 19.326], [6.139, 4.922, 23.526], [4.239, 4.92, 19.525], [6.214, 7.144, 17.76], [9.688, 7.393, 17.901], [-0.049, 9.051, 16.957], [7.887, 7.412, 21.764], [9.64, 1.044, 22.049], [6.138, 2.481, 23.578], [0.888, 8.878, 23.153], [6.138, 1.046, 22.05], [2.641, 7.729, 23.584], [9.638, 10.173, 23.524], [7.89, 2.162, 21.762], [0.943, 1.337, 18.172], [2.694, 6.202, 19.997], [0.891, 3.627, 23.154], [0.888, 4.883, 21.573], [7.777, 0.509, 17.698], [8.866, 5.528, 13.569], [0.995, 4.96, 15.731], [9.986, 3.792, 18.993], [9.074, 2.202, 14.755], [8.924, 9.866, 15.918], [7.899, 8.456, 17.552], [7.72, 8.66, 14.9], [6.245, 5.692, 15.873], [2.056, 10.015, 15.139], [7.582, 0.917, 14.755], [5.807, 8.973, 14.791], [6.011, 2.023, 14.087], [0.936, 6.218, 17.786], [5.424, 7.529, 13.548], [2.335, 8.118, 16.545], [1.337, 9.191, 12.771], [4.234, 9.682, 19.37], [4.993, 0.231, 14.34], [3.301, 1.322, 15.406]]}, "run_times": ["melt and quench of 2 cells with the learned potential PET-MAD, 64 runs (164 atoms): 2,916 to 5,098 s each on 4 vCPUs (AMD EPYC, Intel Xeon).", "r²SCAN relaxation, 128 runs (164 atoms): 119 to 1,020 s each on 16 vCPUs (AMD EPYC, Intel Xeon).", "HSE06 single point, 2 runs (164 atoms): 821 to 843 s each on 16 vCPUs (Intel Xeon)."]}